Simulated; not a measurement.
{"material": "amorphous Ti₈₈Sc₁₂ oxide", "nominal_atomic_percent": {"O": 65.99, "Sc": 4.08, "Ti": 29.93}, "how_its_cells_were_made": "The learned potential PET-MAD-S 1.6 cooled 6 melts of about 100 atoms (starting temperature 2800 to 3200 K) at 62 to 71 K/ps, with its pressure corrected to DFT's, to 45% of their starting temperature, and then to 300 K in a few ps. VASP, in r²SCAN+rVV10 without spin, then relaxed each glass's atoms and volume at 0 K. Springs kept the hot anions from pairing. So fast a quench leaves more disorder than a real glass has, and the composition may really crystallise or unmix.", "cell": "Number 2 of 6. One cell's values scatter about the glass's.", "atoms_in_the_cell": {"O": 66, "Sc": 4, "Ti": 30}, "structure": {"method": "A learned potential's quench, last relaxed in r²SCAN+rVV10 by our DFT code.", "cubic_cell_side_angstrom": 10.321, "positions_angstrom": {"O": [[0.08, 6.54, 2.81], [2.21, 2.73, 6.92], [6.59, 4.24, 9.94], [4.07, 1.74, 8.18], [4.19, 8.24, 8.34], [5.08, 1.02, 0.64], [7.66, 2.4, 1.23], [5.7, 3.82, 7.67], [3.61, 3.31, 4.99], [4.4, 5.77, 0.74], [10.22, 9.13, 6.03], [9.13, 2.23, 3.61], [2.58, 5.83, 3.14], [1.56, 8.5, 3.7], [8.2, 5.02, 8.03], [1.87, 5.26, 5.61], [10.24, 3.47, 6.06], [6.73, 9.38, 5.04], [8.11, 9.77, 7.26], [0.2, 1.13, 7.25], [9.19, 8.94, 3.4], [10.02, 6.61, 5.46], [5.42, 1.84, 5.86], [1.43, 9.55, 8.48], [5.82, 6.39, 8.91], [9.84, 0.56, 1.86], [4.59, 3.65, 2.56], [9.28, 5.52, 0.3], [5.1, 6.46, 3.35], [6.27, 9.23, 9.58], [4.08, 8.37, 0.82], [7.06, 6.85, 1.24], [7.58, 7.23, 4.08], [5.53, 9.91, 7.28], [1.79, 0.28, 2.32], [10.16, 2.95, 1.23], [1.55, 1.99, 9.39], [2.4, 7.5, 6.31], [3.58, 4.84, 7.78], [6.7, 1.58, 8.75], [10.13, 7.62, 8.21], [1.47, 5.22, 0.86], [1.42, 8.38, 0.71], [1.12, 1.54, 4.56], [8.57, 0.38, 5.01], [9.11, 10.29, 9.66], [7.85, 7.38, 6.68], [5.36, 7.45, 6.31], [3.34, 0.08, 9.54], [2.29, 6.87, 9.13], [0.61, 5.23, 8.04], [6.59, 3.7, 4.19], [2.86, 0.03, 6.34], [2.3, 2.76, 1.94], [4.22, 0.94, 3.33], [7.91, 7.55, 9.17], [7.43, 10.05, 1.56], [4.06, 8.83, 4.69], [3.74, 3.65, 10.27], [0.78, 3.89, 3.48], [9.06, 2.78, 9.11], [7.99, 2.24, 6.57], [6.66, 1.35, 3.3], [5.63, 8.79, 2.71], [9.34, 8.11, 1.09], [8.51, 4.95, 2.64]], "Sc": [[0.51, 3.2, 8.15], [3.12, 1.82, 0.39], [0.49, 6.78, 10.05], [2.65, 10.24, 4.24]], "Ti": [[1.67, 3.54, 5.17], [4.86, 4.77, 9.32], [2.97, 8.55, 9.79], [1.42, 6.66, 4.24], [5.08, 2.59, 4.02], [5.57, 0.23, 2.21], [0.59, 9.08, 2.17], [2.23, 6.02, 7.47], [3.29, 4.61, 1.75], [5.25, 7.17, 1.7], [7.42, 3.21, 8.07], [9.72, 1.75, 5.71], [4.2, 3.0, 6.83], [3.78, 8.68, 6.56], [0.8, 1.97, 2.66], [8.52, 8.63, 5.35], [8.04, 9.03, 0.07], [0.09, 4.73, 1.89], [5.64, 7.81, 4.49], [7.63, 5.76, 9.79], [9.34, 6.33, 7.08], [5.34, 0.47, 9.07], [8.52, 6.96, 2.58], [6.28, 7.96, 8.03], [8.39, 0.38, 3.1], [6.87, 0.52, 6.31], [7.76, 3.31, 2.92], [2.25, 0.85, 8.0], [10.03, 9.49, 7.75], [9.01, 1.75, 0.3]]}}, "density": {"method": "The volume that VASP's r²SCAN+rVV10 gave after the learned potential's quench.", "known_error": "It was 4% from the measured density (root mean square) in 45 oxide glasses and dense films.", "g_per_cm3": 4.04}, "thermal_conductivity": {"method": "Calculated by the harmonic theory of Allen and Feldman, in r²SCAN+rVV10 without spin, by our plane-wave PAW DFT code. That relaxed the cell's atoms again at its volume, to 0.003 eV/Å, and found its force constants by perturbation theory, at 500 eV and Γ. They were interpolated to 4×4×4 wavevectors, with the long-ranged forces of the Born charges. A mode's diffusivity sums its couplings to the others by the heat flux, and we gave that sum's delta function a Gaussian's standard deviation of 1.2 meV, which is four spacings of the lower half of the modes. The modes have Bose–Einstein statistics, and the structure is frozen at every temperature. Anharmonicity, the long free paths of sound waves, any electrons' heat and a film's interfaces are left out.", "known_error": "It usually reads low, and it failed its check on films. For about 55 bulk oxide glasses at room temperature, it gave a median 0.8 of the measured value, and 0.65 to 1.1 for eight in ten. About a quarter of those were measured as diffusivities, which we multiplied by our own heat capacities. For 19 oxide and nitride films the median was 0.8 too, but that range was 0.5 to 1.6, and it predicted the changes between one laboratory's films no better than assuming none. In–Zn and In–Ga–Zn oxides read 0.45 to 0.75, and no oxide of Hf or Zr could be checked. Other temperatures are nearly unchecked, and the cold values can be much lower still, as Si₃N₄'s was at 100 K.", "at_300_k_w_per_m_k": 1.26, "along_x_y_and_z_at_300_k_w_per_m_k": [1.31, 1.24, 1.24], "by_temperature_w_per_m_k": {"100 K": 0.542, "150 K": 0.821, "200 K": 1.02, "250 K": 1.16, "300 K": 1.26, "400 K": 1.39, "500 K": 1.46, "600 K": 1.5}}, "dielectric_response": {"method": "Perturbation theory in r²SCAN+rVV10 by our DFT code, on a shifted 2×2×2 mesh, with the ions' part from the harmonic modes at Γ. One soft mode can dominate that part in a cell.", "known_error": "These weren't themselves checked against measurements. In 356 oxide cells both constants were a median 2% above those of a method in VASP, whose static constant erred by about 25% against measured oxides. That one was 1.6 to 1.8 times too high for five of nine films with much La or Zr, and only 0.4 to 0.6 of the four highest measured constants, those of Nb₂O₅, SrTa₂O₆, LaLuO₃ and a bismuth borate.", "electronic_dielectric_constant": 5.75, "static_dielectric_constant": 34.2, "mean_born_charges_e": {"O": -2.67, "Sc": 4.22, "Ti": 5.32}}, "run_times": ["r²SCAN+rVV10 relaxation, perturbation theory with a field and Allen–Feldman sums in our DFT code (100 atoms): 473 s on 16 vCPUs (AMD EPYC)."]}